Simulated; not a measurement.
{"formula": "Tl2ThPuSe4", "space_group": "P2/m", "property": "magnetic ground state among collinear orders", "method": {"name": "r²SCAN+rVV10", "program": "dft", "known_error": "On compounds of Ce, Yb and the actinides in our tests, it told rightly whether a magnet has a net moment or is an antiferromagnet in 29 of 41, and gave moments to 30 of 43 that have no magnetic order."}, "notes": ["The moments are spins alone, and a site's is that within a sphere whose radius is about 0.4 of its atom's shortest bond.", "A label such as Se2 counts that element's sites, in the structure's order.", "The values with spin–orbit coupling rest on a further run, with no atom moved and the spins started along c. All the others leave it out. A small change in an actinide's spin doesn't show that the coupling matters little.", "A partly filled 5f shell has several states in r²SCAN, and a calculation can end in one that is up to 0.1 eV per atom above the lowest, with another gap and another ranking of the magnetic orders. In our tests, r²SCAN's volumes for metals with moments on plutonium ran from 6% too small to 10% too large.", "The moments on plutonium are the spins alone, without the orbital moment, which opposes the spin and is usually as large or larger. The real moments on plutonium, and their order, may be quite different, and in many such metals they vanish. With five 5f electrons plutonium's real moment is about 1 μB at most, and with six it is zero, so a larger spin here doesn't mean a larger real moment.", "DFT can miss strong correlation in the 5f bands of plutonium, so the real states at the Fermi level may be quite different.", "r²SCAN+rVV10 can give a metal moments that are too large, or that the real one lacks, and can choose the wrong order."], "caution": "Some of these results are doubtful; see the notes after them.", "structure": {"cell": {"a": 7.374, "b": 4.288, "c": 8.069, "beta": 107.77}, "sites": [["Tl", "1a", 0, 0, 0], ["Tl", "1e", 0.5, 0.5, 0], ["Th", "1f", 0, 0.5, 0.5], ["Pu", "1g", 0.5, 0, 0.5], ["Se", "2m", 0.2323, 0, 0.7123], ["Se", "2n", 0.2562, 0.5, 0.2883]], "relaxed_in": "r²SCAN+rVV10", "starting_structure": "a calculated one from the Alexandria database"}, "values": {"magnetic_order": "antiferromagnetic", "kind_of_order_is_decided_in_this_method": false, "net_moment_μB_per_formula_unit": 0.0, "site_moments_μB": {"Th": [0.12, -0.12], "Pu": [5.22, -5.22], "Se2": [0.03, -0.03]}, "with_spin_orbit": {"sizes_of_spin_moments_μB": {"Pu": 5.0}}, "without_it_on_the_same_k_points": {"sizes_of_spin_moments_μB": {"Pu": 5.22}}, "list_of_orders": [{"order": "the ground state's order (spins opposed in none of the Pu–Pu pairs at 4.29 Å, none at 7.37 Å and all at 8.07 Å)", "energy_meV_per_magnetic_atom": -3.1}, {"order": "parallel spins", "energy_meV_per_magnetic_atom": 0}, {"order": "spins opposed in none of the Pu–Pu pairs at 4.29 Å, all at 7.37 Å and all at 8.07 Å", "energy_meV_per_magnetic_atom": 5.3}, {"order": "spins opposed in none of the Pu–Pu pairs at 4.29 Å, all at 7.37 Å and none at 8.07 Å", "energy_meV_per_magnetic_atom": 7.6}, {"order": "spins opposed in all of the Pu–Pu pairs at 4.29 Å, all at 7.37 Å and none at 8.07 Å", "energy_meV_per_magnetic_atom": 19.2}]}, "ground_state": {"method": "r²SCAN+rVV10", "program": "dft", "energy_above_hull_meV_per_atom": 74}, "notes_on_the_results": {"notes": ["By their coarse meshes of k-points, the list's energies can be several meV off.", "The magnetic order is undecided, since the lowest states are too close to rank with confidence. One of them has a net moment of 6.0 μB per formula unit, and the values are for another. Spins are parallel out to 7.37 Å, and opposed in all of the Pu–Pu pairs at 8.07 Å and in none at 8.53 Å. The spins form alternating (001) layers, 7.7 Å apart.", "This is the lowest state found from nine collinear starts. The list's distances and energies, per Pu, are from rougher runs with fewer k-points, on the structure relaxed from parallel spins. With the full k-points, and relaxed only where that promised a gain, this state lies 1.7 meV per Pu below parallel spins. Relaxing this order promised next to no gain, so its structure is the one to which the parallel start relaxed. The list leaves out further states, from +11.7 up.", "Spin–orbit coupling takes the ground state's density of states at the Fermi level from 0.24 to 0.46 per eV per atom."]}}